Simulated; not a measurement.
{"formula": "Co8RhSe8", "space_group": "Fm-3m", "property": "band gap", "method": {"name": "HSE06, without phonons or spin–orbit coupling", "program": "dft", "known_error": "In our tests HSE06 left no gap in two magnets that are measured to have one of about 1 eV or more."}, "notes": ["The calculation keeps the crystal's symmetry, so it could miss a gap that needs orbitals or charges to order, or atoms to pair.", "The remaining notes are on the crystal's structure and ground state.", "r²SCAN can give a metal moments that are too large, or that the real one lacks, and can choose the wrong order.", "r²SCAN puts the magnetic metals Cr, Fe and Co too low in energy beside many of their compounds, so this crystal's energy above the hull may be too high."], "caution": "Some of these results are doubtful; see the notes after them.", "values": {"band_gap_eV": 0.0}, "structure": {"cell": {"a": 10.488}, "sites": [["Co", "32f", 0.3776, 0.3776, 0.3776], ["Rh", "4a", 0, 0, 0], ["Se", "8c", 0.25, 0.25, 0.25], ["Se", "24e", 0.2398, 0, 0]], "relaxed_in": "r²SCAN", "starting_structure": "a guess, made by putting other elements into another crystal's structure, and relaxing or resizing it with learned potentials"}, "ground_state": {"method": "r²SCAN", "program": "dft", "energy_above_hull_meV_per_atom": 68, "band_gap_eV": 0.0, "magnetic_order": "antiferromagnetic"}, "notes_on_the_results": {"notes": ["HSE06's state is the lower of two that were found with the d or f orbitals filled differently, by 33 meV per atom.", "The moments change markedly in HSE06: one on Co is 2.14 μB, against 1.27 μB in r²SCAN.", "The remaining notes are on the crystal's structure and ground state.", "In its magnetic order, a distortion strains the crystal by up to 0.7%, which is averaged out in the structure that is given."]}, "run_times": {"this_property": ["HSE06 single point with band energies, 2 runs (34 atoms, 8 k-points, bands at 9 k-points, spin-polarised): 2.0 to 7.7 min each on 32 vCPUs.", "PBEsol+U single point, 2 runs (34 atoms, 4 k-points, spin-polarised): 15 s each on 4 vCPUs (AMD EPYC).", "PBEsol+U search for the lowest filling of the orbitals (34 atoms, 4 k-points, spin-polarised, light settings): 12 min on 16 vCPUs (Intel Xeon).", "Together these used 8.4 vCPU-hours."]}}